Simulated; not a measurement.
{"formula": "LaAu6In2", "space_group": "Immm", "property": "optical response and colour of a metal", "method": {"name": "r²SCAN", "program": "dft", "known_error": "In our tests on 21 metals, its reflectance near 633 nm missed the measured one by 4 percentage points in the median, but by 19 to 28 in copper, TiN and AuAl₂, and in an earlier test by 38 in VN."}, "notes": ["The spectrum is that of independent particles, without local fields or spin–orbit coupling. The free electrons' damping isn't calculated, but taken as 0.1 eV. The transitions between bands are smeared by 0.1 eV, and their lifetimes, which would smooth peaks and dips, are left out.", "A reflectance is a flat surface's at normal incidence, and the colour is that of its mirror reflection in daylight. They and ε are means over polarisations. The film is free-standing and has that mean ε, and the sunlight is AM1.5G. The sphere is far smaller than the wavelength, and a value for a range is a mean over photon energy.", "r²SCAN puts the filled d bands of Au too high, so any transitions from them begin too low, in a true metal by some tenths of an eV. r²SCAN misplaces the f levels of La, so the transitions from or to them are unreliable.", "The lowest plasmon is taken as the first energy at which ε₁ rises through zero with an ε₂ under 2, or under 5 if that zero is sharp. The strongest peak of energy loss can lie far higher. Over 8 eV ε₁ often grazes zero, so the plasmon can be many eV wide, and another zero could have counted. Its energy hasn't been tested against measurement."], "structure": {"cell": {"a": 3.755, "b": 7.833, "c": 13.531}, "sites": [["La", "2a", 0, 0, 0], ["Au", "4h", 0, 0.175, 0.5], ["Au", "8l", 0, 0.3227, 0.3195], ["In", "4j", 0.5, 0, 0.3597]], "relaxed_in": "r²SCAN", "starting_structure": "a calculated one from the Alexandria database"}, "values": {"unscreened_plasma_energy_of_free_electrons_eV": 4.33, "least_unscreened_plasma_energy_over_polarisations_eV": 4.11, "polarisation_of_plasmon_and_onset": "along b", "lowest_plasmon_eV": 10.22, "interband_onset_eV": null, "reflectance_percent": {"450 nm": 61, "550 nm": 65, "633 nm": 66, "650 nm": 66}, "permittivity_at_633_nm": {"ε1": -9.6, "ε2": 19}, "interband_ε2": {"0.5 eV": 93, "0.75 eV": 70, "1 eV": 44, "1.25 eV": 31, "1.5 eV": 23, "2 eV": 18, "3 eV": 8.2, "5 eV": 5.4}, "plasmonic_quality_−ε1/ε2_at_633_nm": 0.5, "colour_CIELAB": {"L*": 84, "a*": 0, "b*": 3, "C*": 3}, "sunlight_absorbed_by_an_opaque_piece_percent": 32, "daylight_through_a_10_nm_film_percent": 25, "width_of_hyperbolic_range_eV": 0.0, "absorption_of_a_small_sphere_in_water_um2_per_um3": {"400 to 700 nm": 19, "700 to 1350 nm": 4.2}, "mean_interband_ε2_from_800_to_2500_nm": 49}, "ground_state": {"method": "r²SCAN", "program": "dft", "energy_above_hull_meV_per_atom": 109, "magnetic_order": "none"}, "notes_on_the_results": {"notes": ["The free electrons' plasma energy is 4.33 eV (4.1 along a, 4.7 along b and 4.1 along c). The plasmon is given for light polarised along b, where the crystal conducts best. With the transitions between bands, the lowest plasmon lies at 10.22 eV, where that polarisation's ε₁ rises through zero and ε₂, with the free electrons' part, is 1.6.", "For light polarised along b, the ε₂ of the transitions between bands is already over 1 at 0.3 eV, the lowest energy that is looked at, so no onset is given. A clear window, in which it stays under 1 just above the plasmon, is looked for only where the plasmon lies under 5 eV.", "At 633 nm, by axis, ε is 0.63 + 23i along a, −14 + 15i along b and −16 + 19i along c. Depending on the polarisation, it reflects 56% along a, 71% along b and 72% along c, a contrast of 16 points.", "The absorption of a small sphere of it in water has no strong, clear peak between 0.5 and 5 eV, but rises to 91 μm² per μm³ by 5 eV. The sphere's plasmon needs ε₁ near −3.5 and a small ε₂.", "From 1.33 eV to 2.00 eV, ε₁ is negative for one polarisation and positive for another. But to count as hyperbolic it has to be larger in size than ε₂ in both, and no such range is 0.05 eV wide. Within that stretch it comes nearest at 1.62 eV, where ε is 3.6 + 22i along a, −20 + 24i along b and −18 + 20i along c."]}, "run_times": {"this_property": ["r²SCAN single point with independent-particle optics (9 atoms, 288 k-points, 144-point k-mesh for the optics, 147 bands, k·p interpolation between the k-points): 66 s on 4 vCPUs (AMD EPYC)."]}}